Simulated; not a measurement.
{"formula": "Mn3PdS6", "space_group": "R-3", "property": "Bader charges", "method": {"name": "r²SCAN, with Bader's analysis of the density", "program": "our DFT code", "known_error": "In our tests on over 100 crystals, our DFT code's and VASP's mean charges of an element differed by 0.01 e in the median, and by about 0.3 e at most, in perchlorates, where our DFT code's match a calculation with all the electrons."}, "notes": ["A Bader charge is not an oxidation state: in a salt it's usually smaller, and in an alloy it also counts how the atoms share the space.", "Our own script averages the atoms' charges, and gives any maximum of the density on a bond between two like atoms of a non-metal or metalloid to those atoms.", "Electrons between the atoms, as in an electride, count as an atom's unless the density has a maximum there.", "The remaining notes are on the crystal's structure and ground state.", "Without a U, r²SCAN can turn an insulating sulfide or selenide with moments into a metal, as r²SCAN did GaV₄S₈ in our tests, though most such metals had no gap in HSE06 either.", "r²SCAN can give a metal moments that are too large, or that the real one lacks, and can choose the wrong order."], "values": {"mean_charges_e": {"Mn": 1.33, "Pd": 0.45, "S": -0.74}, "mean_basin_volumes_Å3": {"Mn": 9.4, "Pd": 15.8, "S": 22.6}}, "structure": {"cell": {"a": 5.977, "c": 17.422}, "sites": [["Mn", "3a", 0, 0, 0], ["Mn", "6c", 0, 0, 0.3292], ["Pd", "3b", 0, 0, 0.5], ["S", "18f", -0.0064, 0.3351, 0.7427]], "relaxed_in": "r²SCAN", "starting_structure": "a calculated one from the Alexandria database"}, "ground_state": {"method": "r²SCAN", "program": "our DFT code", "energy_above_hull_meV_per_atom": 57, "magnetic_order": "antiferromagnetic"}, "run_times": {"this_property": ["Our DFT code, r²SCAN single point with Bader charges (20 atoms, 324 k-points, spin-polarised): 2.1 min on 16 vCPUs (AMD EPYC)."]}}